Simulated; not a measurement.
{"film": "hydrogenated amorphous silicon nitride (SiN:H) with 20% H", "guest": "Mg", "method": "Plane-wave PAW DFT in our DFT code, at Γ, in fixed periodic cells with one added atom of the guest. Many starts were proposed by a learned potential, and r²SCAN found every structure here, with a cutoff of 330 eV, coarse grids and a held total spin. Energies are single points at those structures, with a free spin and the program's search for lower electronic states, in r²SCAN, r²SCAN+rVV10 and PBEsol at 570 eV, and in HSE06 and DD-PBE0 at 510 eV. (The cutoffs are smooth, and the program's warnings quote their upper ends, 10% higher.) Another method may prefer another site, spin or path than r²SCAN's. DD-PBE0 is PBE0 with 1/ε∞ of exact exchange, here 0.28. A full shell with a wide gap was tested for a magnetic state only in r²SCAN. There is no spin–orbit coupling, and no thermal or zero-point term. A cell's highest filled and lowest empty Kohn–Sham levels are given where they lie at the guest, shifted for its images, which can put them outside the gap.", "cells": "The film is modelled by 5 periodic cells, with no surface, which were chosen from 12 for a low energy and a wide gap. Each was built from chosen groups, with no dangling bond, by Wooten, Winer and Weaire's bond switching on our own rough springs, at a chosen 2.5 g/cm³, so its chemistry is assumed, and a deposited film has more defects. The learned potential PET-MAD-S 1.6 then relaxed each, with or without a brief anneal, and kept whichever of 40 or more local disturbances lowered it, and r²SCAN+rVV10 relaxed it to zero stress. This record uses 4 of them. Once relaxed, the fourth has one twofold N.", "check_against_measurements": "We found no measured energy of solution or charge level to check these against. Ten ions' bonds in silica, two silicate glasses and As₂Se₃ were a mean of 3.7% from those in X-ray absorption, and mostly too long, which missed our mark of 3%. The measured ions have compensating charges nearby, which these lack, and six are in a glass of another composition.", "known_errors": "Cells scatter by a median 0.14 eV, and in 10 trials another seed's first search moved the stablest energy by a mean of 0.15 eV (each about 6% of a typical one), and at worst by 0.65 eV. In cells four times as large, 9 energies at charge +1 moved by a mean of 0.02 eV (about 1%), 16 at +2 by 0.10 eV (2%), and 10 at higher charges by 0.25 eV (5%), and at worst by 0.53 eV. About a tenth of charged sites have a potential that is centred away from the guest, and can be further off. VASP's r²SCAN, at the same structures, differed from 21 energies of solution by a mean of 0.04 eV (1.5%). A search twice as hard found a site over 0.1 eV lower for 16 of 81 charges, and ended that much higher for 3. Real films have rarer and deeper sites, and other defects, than a few small cells do, and their density may differ.", "film_alone": {"atoms_in_a_cell": {"Si": 44, "N": 62, "H": 26}, "density_g_per_cm3": 2.55, "r²SCAN_permittivity_at_Γ_as_a_median_of_three_cells": {"static": 6.71, "optical": 3.53}, "gap_at_Γ_eV": {"r²SCAN": 4.3, "r²SCAN+rVV10": 4.19, "PBEsol": 3.71, "HSE06": 5.17, "DD-PBE0": 6.19}, "flaws_summed_over_these_cells": {"N with 4 bonds": 1, "N with 2 bonds": 1}}, "definitions": "An energy of solution is that of moving one atom from its own crystal (hcp Mg, relaxed in each semilocal method on a dense mesh), or from the vacuum, to the lowest site found in a cell. Any electrons go to or from the middle of that method's gap. A real contact sets another Fermi level, and each eV higher adds the charge × 1 eV, so a negative energy needn't mean that the metal dissolves. A charge is the whole cell's, and needn't be the guest's oxidation state. Its images are corrected by Kumagai and Oba's scheme. Charges from 0 to +2 were tried. A learned potential relaxed over 100 starts in a cell, in its voids and its bonds, and at each charge r²SCAN relaxed the lowest few and some others. The guest replaces no atom, so a slow reaction with the film could end lower. A charge has values only if r²SCAN leaves no loose electron, hole or spin in the film in at least half of the cells, though the film's own bonds may take up or give a pair of electrons. A level under 0 or over the gap lies in a band. Two of the film's atoms count as bonded up to 0.33 Å over their covalent radii's sum, unless both are Si, Ge, B or P and they share two or more N, O or C neighbours. A bond is listed as broken or made only if their distance also changes by over 0.5 Å, and a metal's contacts with metals, Si or Ge aren't listed.", "stablest_charge_at_mid-gap": {"r²SCAN": "0", "r²SCAN+rVV10": "0", "PBEsol": "0", "HSE06": "0", "DD-PBE0": "0"}, "its_mean_energy_of_solution_eV": {"from_its_crystal": {"r²SCAN": -0.9, "r²SCAN+rVV10": -1.03, "PBEsol": -0.74}, "from_the_free_atom": {"r²SCAN": -2.61, "r²SCAN+rVV10": -2.84, "PBEsol": -2.46, "HSE06": -2.16, "DD-PBE0": -2.18}}, "mean_charge_levels_over_the_valence_edge_eV": {"r²SCAN": {"+2/0": 1.55}, "r²SCAN+rVV10": {"+2/0": 1.54}, "PBEsol": {"+2/0": 1.42}, "HSE06": {"+2/0": 2.27}, "DD-PBE0": {"+2/0": 2.81}}, "methods_agree_on": {"the_stablest_charge": true, "the_sign_from_its_crystal": true, "the_sign_from_the_free_atom": true}, "by_charge": {"0": {"mean_from_its_crystal_eV": {"r²SCAN": -0.9, "r²SCAN+rVV10": -1.03, "PBEsol": -0.74}, "mean_from_the_free_atom_eV": {"r²SCAN": -2.61, "r²SCAN+rVV10": -2.84, "PBEsol": -2.46, "HSE06": -2.16, "DD-PBE0": -2.18}, "r²SCAN_lowest_sites": {"cell 1": {"from_its_crystal_eV": -1.61, "film's_bonds_changed": {"broken": {"Si–N": 1, "N–H": 1}, "made": {"Si–H": 1}}, "neighbours_Å": "N 1.96, N 2.17, N 2.19, N 2.35", "guest's_Bader_charge_e": 1.73, "cell's_moment_μB": 0, "atoms_within_3.6_Å_of_the_guest_xyz": "N -1.53 0.82 -0.91; N 0.56 1.83 1.02; N 0.33 -2.12 0.43; N -0.93 -0.47 2.11; Si 0.49 -1.58 2.10; N 1.82 -0.52 2.26; N 2.44 -1.25 -1.08; Si 1.33 2.64 -0.38; Si -1.29 2.42 -1.30; N 0.39 2.40 -1.84; Si 1.56 1.19 2.37; Si 1.50 -2.64 -0.79; Si -2.52 -1.23 1.63; H 2.36 -1.01 -2.06; Si -3.18 0.54 -0.74; N 2.74 1.72 -0.73; Si -0.85 2.94 1.53; N -3.28 -1.05 0.04; Si -1.00 -3.30 0.43; H 0.67 -2.84 -1.99; H -1.64 -3.02 -0.86; Si -1.08 0.79 3.33"}, "cell 2": {"from_its_crystal_eV": -0.55, "film's_bonds_changed": {"broken": {"N–H": 3}, "made": {"N–H": 1, "H–H": 1}}, "neighbours_Å": "N 2.10, N 2.23, N 2.40, N 2.44, N 2.59", "guest's_Bader_charge_e": 1.74, "cell's_moment_μB": 0, "atoms_within_3.6_Å_of_the_guest_xyz": "N 1.35 0.57 -1.51; N 0.81 1.98 0.62; N -2.06 0.26 -1.21; N -2.01 -1.05 0.89; N 2.01 -1.64 0.04; H 2.56 -0.84 -0.25; Si 1.55 2.17 -1.16; N -2.18 1.47 1.35; H -1.96 0.44 -2.21; Si -2.49 1.69 -0.35; Si 0.96 -0.12 -2.97; Si -2.74 -1.31 -0.74; N 0.40 -1.74 -2.61; Si 1.36 -2.56 -1.32; Si 1.70 1.88 2.17; N -1.39 2.98 -0.62; Si -0.32 3.35 0.65; Si -2.79 0.04 2.05; N 2.54 0.41 2.51"}, "cell 3": {"from_its_crystal_eV": -0.77, "film's_bonds_changed": {"broken": {"Si–N": 3}, "made": {"Si–Si": 1, "Si–N": 2}}, "neighbours_Å": "N 2.05, N 2.19, N 2.22, H 2.25, N 2.69", "cell's_moment_μB": 0, "atoms_within_3.6_Å_of_the_guest_xyz": "N 1.00 -1.63 -0.72; N -0.98 0.48 -1.90; N -2.17 0.31 0.31; H 1.34 1.20 -1.35; Si -2.32 -0.59 -1.21; N -0.90 0.39 2.51; N -1.78 -2.08 -0.34; N 2.51 -0.82 1.27; Si 1.72 -2.34 0.65; Si -2.42 -0.35 1.89; Si 1.88 -1.57 -2.14; H -0.45 -0.17 3.23; Si -2.69 1.94 0.25; Si -0.64 -0.53 -3.30; N 0.30 -3.10 1.38; Si -1.45 -2.88 1.11; Si -1.28 2.11 -2.38; Si 1.42 2.61 -1.76; Si 3.50 -0.06 -0.01; N -1.88 2.86 -0.96"}, "cell 4": {"from_its_crystal_eV": -0.65, "film's_bonds_changed": {"broken": {"N–H": 1}, "made": {"Si–H": 1}}, "neighbours_Å": "H 1.78, N 1.97, N 1.99", "guest's_Bader_charge_e": 1.71, "cell's_moment_μB": 0, "atoms_within_3.6_Å_of_the_guest_xyz": "H -0.88 -0.76 -1.35; N 1.14 -1.61 0.03; N -0.09 1.98 -0.15; H -1.75 1.16 -1.89; N 1.21 0.18 -2.66; Si -0.42 -0.53 -2.85; Si 1.44 2.54 -0.68; N 2.68 1.43 0.08; Si 2.46 -1.64 1.10; Si 1.03 -2.73 -1.23; Si -1.44 2.88 0.33; N 2.41 -0.37 2.25; N -1.67 0.73 -2.81; Si 2.61 1.28 1.81; N -3.38 0.41 0.65; H 1.51 2.09 2.37; N 0.20 -2.29 -2.70"}}}, "+2": {"mean_from_its_crystal_eV": {"r²SCAN": 0.3, "r²SCAN+rVV10": 0.09, "PBEsol": 0.13}, "mean_from_the_free_atom_eV": {"r²SCAN": -1.41, "r²SCAN+rVV10": -1.73, "PBEsol": -1.58, "HSE06": -1.52, "DD-PBE0": -1.61}, "r²SCAN_lowest_sites": {"cell 1": {"from_its_crystal_eV": 0.52, "charge_correction_in_that_eV": 1.0, "film's_bonds_changed": "none", "neighbours_Å": "N 2.06, N 2.07, N 2.13, N 2.16, N 2.43", "guest's_Bader_charge_e": 1.72, "cell's_moment_μB": 0, "atoms_within_3.6_Å_of_the_guest_xyz": "N -2.00 -0.14 -0.47; N 1.23 -1.03 1.31; N 0.98 1.47 -1.18; N -0.27 1.86 1.07; H 1.79 1.46 -0.53; H 0.58 -1.81 1.44; N 1.50 -1.22 -1.48; Si 0.06 2.78 -0.42; Si 2.40 -1.49 0.08; Si 1.63 0.32 -2.36; Si -1.77 1.34 1.98; N -1.86 -0.49 2.31; Si -2.54 1.55 -0.66; H -1.16 -2.74 -0.70; N -1.04 -2.37 -1.63; Si -2.08 -1.08 -1.98; Si -2.83 -1.10 0.89; Si 1.16 2.18 2.08; N -1.49 2.81 -1.13; Si 1.44 -0.50 3.04; Si 0.52 -2.50 -2.25; N 2.71 1.87 1.08; N 0.70 1.02 3.27"}, "cell 2": {"from_its_crystal_eV": 0.52, "charge_correction_in_that_eV": 1.02, "film's_bonds_changed": "none", "neighbours_Å": "N 2.17, N 2.26, N 2.32, N 2.35, N 2.51", "guest's_Bader_charge_e": 1.75, "cell's_moment_μB": 0, "atoms_within_3.6_Å_of_the_guest_xyz": "N 1.10 1.81 0.46; N -1.79 0.06 -1.38; N 1.57 0.40 -1.66; N -1.82 -1.30 0.72; H 2.19 -0.15 -1.06; N -1.86 1.22 1.17; Si -2.25 1.50 -0.53; H -1.64 0.24 -2.37; Si -2.35 -1.54 -0.93; Si 1.81 2.08 -1.29; N -1.11 2.76 -0.79; Si -2.54 -0.19 1.90; N 2.53 -1.92 -0.29; Si -0.04 3.17 0.48; Si 1.99 1.70 2.03; Si 1.24 -0.36 -3.18; N 0.73 -1.97 -2.80"}, "cell 3": {"from_its_crystal_eV": 0.11, "charge_correction_in_that_eV": 0.88, "film's_bonds_changed": {"broken": {"Si–N": 1}, "made": {"Si–N": 2}}, "neighbours_Å": "N 2.08, N 2.25, N 2.32, N 2.34", "guest's_Bader_charge_e": 1.74, "cell's_moment_μB": 0, "atoms_within_3.6_Å_of_the_guest_xyz": "N 1.74 -0.86 0.76; N 0.10 2.08 0.85; N -0.75 -1.52 1.59; N 0.91 -1.32 -1.70; H 0.27 -2.11 -1.75; N -1.81 1.91 -0.91; Si 1.02 -1.73 1.97; Si 2.28 -1.60 -0.62; N -2.74 0.25 1.08; Si -0.47 2.89 -0.55; Si -1.74 -0.29 2.45; H -0.16 0.37 -3.14; N -0.61 0.90 3.00; Si 1.70 2.32 1.45; H -2.08 -0.14 -2.46; Si -1.60 -2.84 0.86; N 0.70 2.79 -1.80; Si 0.98 -0.49 -3.23; H 2.79 0.37 1.97; Si -2.87 1.86 0.53; N -2.74 -2.20 -0.39; N 2.35 1.15 2.45"}, "cell 4": {"from_its_crystal_eV": 0.06, "charge_correction_in_that_eV": 0.98, "film's_bonds_changed": "none", "neighbours_Å": "H 1.94, N 2.16, N 2.17, N 2.17, N 2.18", "guest's_Bader_charge_e": 1.73, "cell's_moment_μB": 0, "atoms_within_3.6_Å_of_the_guest_xyz": "H 0.72 -0.55 -1.72; N -1.66 -1.23 0.65; N 1.25 1.77 -0.09; N 0.50 0.56 2.04; N 0.75 -1.88 0.82; H -2.45 -1.23 0.00; Si 0.83 -1.10 2.38; Si -0.74 -2.70 0.45; H 1.65 -2.27 0.60; Si 1.93 1.50 1.52; H -0.98 2.66 1.12; Si 0.14 3.08 0.30; Si 2.12 -0.94 -2.21; Si -0.78 1.23 3.11; N -0.92 -3.11 -1.25; Si -2.59 -1.00 2.18; Si 1.50 2.74 -1.68; N -2.38 0.67 2.60"}}}}, "charges_with_no_value": {"+1": "In r²SCAN much of the spin lies in the film, away from the guest, in most or all of the cells."}, "doubts": ["Some of these results are doubtful; see the notes after them."], "notes_on_the_results": {"doubts": ["No lower charge than the stablest was tried.", "At charge 0 in cell 4, the guest binds to or undoes a flaw of the cell's own (N with 2 bonds), which may hold some of the charge, and may be rarer in a real film.", "At charge +2 in cell 4, the guest binds to or undoes a flaw of the cell's own (N with 2 bonds), which may hold some of the charge, and may be rarer in a real film."]}, "run_times": ["the guest's starting places, by geometry alone, 4 runs: 10 to 11 s each on 4 vCPUs (AMD EPYC).", "relaxations with a learned potential, and not DFT, 24 runs (133 atoms): 7 to 35 s each on one shared H100.", "relaxations at each charge, in r²SCAN at the searches' cutoff, in our DFT code, 4 runs (133 atoms): 596 to 1,611 s each on 8 vCPUs (AMD EPYC, Intel Xeon).", "single points in r²SCAN, then r²SCAN+rVV10, then PBEsol, with the search for lower states, in our DFT code, 12 runs (132 to 133 atoms): 40 to 179 s each on 8 vCPUs (AMD EPYC, Intel Xeon).", "single points in HSE06, then DD-PBE0, with the search for lower states, in our DFT code, 4 runs (132 atoms): 13 to 18 s each on one H200.", "relaxations at each charge, in r²SCAN at the searches' cutoff, in our DFT code, 4 runs (133 atoms): 73 to 149 s each on 4 vCPUs (Intel Xeon).", "single points in HSE06, then DD-PBE0, with the search for lower states, in our DFT code, 4 runs (133 atoms): 91 to 319 s each on 16 vCPUs (AMD EPYC, Intel Xeon).", "relaxations of the film with the guest taken out, in r²SCAN at the searches' cutoff, in our DFT code, 4 runs (132 atoms): 267 to 559 s each on 4 vCPUs (Intel Xeon).", "single points in r²SCAN, with the search for lower states, in our DFT code, 4 runs (132 atoms): 74 to 102 s each on 8 vCPUs (AMD EPYC, Intel Xeon).", "single points in HSE06, then DD-PBE0, with the search for lower states, in our DFT code, 4 runs (133 atoms): 13 to 14 s each on one H100.", "the free atom in r²SCAN, in our DFT code (1 atoms): 39 s on 8 vCPUs (AMD EPYC).", "the free atom in r²SCAN+rVV10, in our DFT code (1 atoms): 51 s on 8 vCPUs (AMD EPYC).", "the free atom in PBEsol, in our DFT code (1 atoms): 7 s on 8 vCPUs (AMD EPYC).", "the free atom in HSE06, in our DFT code (1 atoms): 27 s on 8 vCPUs (AMD EPYC).", "the free atom in DD-PBE0, in our DFT code (1 atoms): 26 s on 8 vCPUs (AMD EPYC).", "the guest's own crystal, relaxed in r²SCAN, in our DFT code (2 atoms): 18 s on 8 vCPUs (AMD EPYC).", "the guest's own crystal, relaxed in r²SCAN+rVV10, in our DFT code (2 atoms): 13 s on 8 vCPUs (AMD EPYC).", "the guest's own crystal, relaxed in PBEsol, in our DFT code (2 atoms): 9 s on 8 vCPUs (AMD EPYC)."]}